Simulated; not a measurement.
{"material": "amorphous SiO₂/largely crystalline HfO₂ with an oxide layer of 50% Ga and 50% Y", "family": "dipole layers between amorphous silica and largely crystalline hafnia", "design": {"dopant": "Ga", "codopant": "Y", "share": 50}, "added_cations_1e14_per_cm2": {"Ga": 3.63, "Y": 3.63}, "method": "Learned potentials made this structure. NEP89 quenched the two films, and PET-MAD relaxed them, and then, with every mass set to 25 u, melted the middle of the stack at 5000 K, held it at 3200 K for 4.5 ps, cooled it to 1400 K in 9 ps and then to 100 K, and relaxed it. r²SCAN at 500 eV (PAW, Γ point, dipole correction) then relaxed it for up to 12 steps, towards 0.12 eV/Å. Atoms tagged 0 stayed where the potentials put them, and those tagged 2 moved as one body. The undoped stacks' and crystalline oxides' values were calculated beforehand in the DFT code, with the same PAW files. A threshold shift is the vacuum step of a blank, which is the same stack with a layer of HfO₂, less this stack's.", "check_against_measurements": "This method missed its check: for six elements, differences between mean shifts were 0.32 V off, where 0.25 was allowed and predicting no change gives 0.44. That supports a large change's direction, and not its size. The other quantities are unchecked. No measured shift was compared for Ga. Measured with Y alone, in other stacks: −0.14 V for 0.1 nm of its oxide, and −0.22 V for 0.7 nm (Zheng et al., IEEE Transactions on Electron Devices, 2022).", "limits": "There is no silicon channel, gate metal or fixed charge, and the layer was put at the interface by hand. The potentials have no explicit long-range electrostatics. PET-MAD's energies favour large dipoles more than r²SCAN's do, so it probably exaggerates differences between layers. The slab's free faces can set its gap. The melt's height is fixed by an assumed volume for each oxide, which the added thickness mostly repeats.", "note": "This is one small glass. Its step scatters from glass to glass by 0.6 to 1.2 V, depending on the layer, so only the mean of many is a prediction. A state's shares are as the DFT code divides it among the atoms, and another division would give other shares.", "zero_of_the_shifts": "The blank only adds HfO₂ to HfO₂, which should shift nothing, yet its vacuum step lies 0.26 ± 0.05 V from that of the stack with no layer, for an unknown cause. So the zero of these shifts is unsure by about that much, and those from the blank were mostly more negative than the measured ones. This layer's mean shift is negative from the blank and positive from the stack with no layer, so the calculation doesn't show which way it moves a threshold.", "threshold_shift_of_all_cells_V": {"mean": -0.249, "standard_error": 0.071, "cells": 126, "mean_from_the_stack_with_no_layer": 0.009}, "r2SCAN": {"vacuum_step_hafnia_less_silica_eV": -1.534, "slab_gap_eV": 4.1, "highest_filled_state_shares": {"O": 0.95, "Si": 0.02, "Hf": 0.0, "Ga": 0.01, "Y": 0.03}, "lowest_empty_state_shares": {"O": 0.49, "Si": 0.01, "Hf": 0.43, "Ga": 0.04, "Y": 0.03}, "threshold_shift_V": -0.168, "largest_force_left_eV_per_angstrom": 0.06, "dopants": {"Ga": {"effective_coordination_number": 3.88, "oxygen_bond_angstrom": 1.84, "share_of_its_oxygens_on_Si": 0.53, "share_of_its_oxygens_on_Hf": 0.4}, "Y": {"effective_coordination_number": 4.19, "oxygen_bond_angstrom": 2.193, "share_of_its_oxygens_on_Si": 0.43, "share_of_its_oxygens_on_Hf": 0.43}}, "Si_O_Si_bridges": 41, "oxygens_on_one_Si": 14, "O_O_bonds": 0}, "structure_from_the_learned_potentials": {"cell_angstrom": [10.5, 10.5, 29.0], "elements": "O O O O O Si Si Si Si O Si Si O O O O O O O O Si Si O O Si Si O O O O Si O O Si Si O O Si O O Si Si Si Si O Si O O O O O O Si Si O O O Si O O O O O Si O O O O O Si O O Hf O Hf Hf Hf Hf O O O O O O O O O O O Hf O O O O O O O O O O O O O O Hf Hf Hf O O O O O Hf Hf Hf O O O O O Hf Hf Hf Hf Hf Hf O Hf O Hf Hf O O O O O Hf Hf O O Hf O O O O Ga Y O O O Y Ga O Ga O O Y Y O Ga O O O O", "tags": "01101001111001001110010101100011110000111111101110000111000000000011100122111121112121122122212112121221121221212121121212212222112211112122211211111111111111111111", "positions_angstrom": [[1.5, 6.109, 8.668], [8.226, 7.456, 11.947], [0.231, 9.586, 11.575], [9.453, 1.032, 5.341], [9.735, 5.262, 11.737], [4.208, 8.184, 6.346], [9.647, 2.476, 6.136], [9.677, 4.311, 10.408], [9.753, 6.898, 11.761], [3.953, 9.388, 10.692], [7.038, 4.308, 9.585], [3.072, 6.487, 8.535], [7.533, 4.379, 8.038], [2.651, 2.17, 14.578], [8.498, 3.562, 5.723], [2.8, 2.696, 7.66], [2.224, 1.536, 9.997], [2.11, 3.154, 12.208], [5.519, 7.442, 11.721], [9.347, 2.106, 7.699], [7.524, 4.675, 6.451], [2.692, 3.525, 13.718], [7.769, 8.031, 7.78], [0.511, 3.471, 10.164], [6.704, 9.218, 7.81], [0.007, 6.565, 8.925], [6.819, 5.535, 13.028], [3.265, 4.152, 5.576], [8.193, 6.123, 6.067], [9.105, 8.671, 5.54], [1.301, 2.391, 11.064], [8.447, 1.559, 15.675], [9.219, 0.478, 9.835], [6.718, 0.343, 12.472], [9.963, 10.041, 5.853], [0.976, 9.902, 5.333], [5.645, 8.907, 6.625], [2.952, 1.328, 8.525], [5.933, 0.648, 11.067], [3.953, 10.38, 19.32], [6.873, 6.569, 11.733], [4.037, 7.807, 11.159], [9.709, 0.285, 11.371], [9.131, 2.491, 16.867], [9.61, 5.255, 9.101], [2.338, 2.895, 6.104], [8.319, 0.136, 12.25], [3.712, 6.739, 9.988], [7.018, 5.799, 10.309], [3.351, 7.867, 7.699], [0.69, 3.065, 5.972], [9.98, 10.101, 7.475], [4.397, 5.188, 6.214], [5.068, 10.303, 9.958], [5.994, 9.182, 9.254], [8.0, 3.406, 17.578], [5.934, 4.643, 6.011], [2.359, 10.478, 5.948], [3.961, 5.355, 7.782], [3.424, 9.337, 5.526], [2.252, 0.192, 7.58], [2.692, 1.472, 5.354], [4.458, 0.77, 8.789], [8.807, 7.499, 6.673], [10.143, 7.243, 7.536], [4.354, 6.725, 5.599], [10.367, 7.377, 10.32], [8.26, 3.514, 10.424], [5.709, 3.598, 10.093], [9.003, 0.622, 8.256], [7.481, 0.161, 7.827], [0.145, 7.368, 13.032], [3.962, 5.009, 23.238], [5.112, 3.258, 23.663], [8.026, 8.603, 19.551], [5.862, 3.404, 17.862], [0.314, 6.402, 18.444], [8.457, 9.805, 16.238], [10.362, 3.268, 23.667], [1.709, 1.015, 17.818], [4.014, 6.695, 19.794], [10.458, 10.09, 16.11], [2.67, 3.266, 23.614], [8.527, 8.169, 15.166], [5.432, 5.009, 21.849], [1.733, 3.268, 20.035], [1.566, 6.668, 20.004], [5.431, 8.511, 21.846], [10.358, 10.267, 23.662], [5.193, 10.108, 17.774], [7.916, 10.265, 23.612], [7.958, 8.515, 21.655], [5.433, 1.512, 21.844], [4.105, 8.313, 17.905], [2.667, 10.263, 23.609], [4.107, 2.896, 19.005], [1.273, 8.396, 18.104], [2.711, 1.518, 21.654], [2.903, 7.696, 12.271], [2.709, 8.516, 21.65], [9.246, 10.273, 19.892], [5.109, 10.262, 23.659], [5.106, 6.76, 23.662], [6.66, 8.689, 17.93], [5.445, 6.869, 18.332], [1.297, 10.268, 22.136], [2.697, 1.538, 19.515], [7.96, 5.014, 21.657], [10.358, 6.764, 23.663], [9.163, 8.874, 17.838], [7.915, 6.768, 23.612], [9.905, 4.67, 18.896], [6.55, 3.262, 22.137], [7.835, 1.347, 19.555], [1.3, 3.268, 22.138], [1.5, 10.211, 20.036], [6.712, 6.827, 19.959], [7.962, 1.517, 21.656], [6.717, 10.245, 20.042], [7.919, 3.265, 23.614], [3.051, 4.818, 19.428], [3.96, 8.511, 23.235], [9.21, 8.514, 23.24], [8.116, 5.126, 19.366], [6.546, 6.761, 22.138], [9.213, 5.014, 23.241], [2.666, 6.766, 23.605], [3.965, 1.511, 23.238], [7.093, 5.745, 17.561], [0.223, 10.184, 18.415], [6.548, 10.263, 22.137], [0.181, 8.516, 21.85], [6.303, 1.356, 18.134], [6.98, 3.34, 19.896], [6.523, 10.432, 15.833], [5.576, 7.567, 15.446], [9.214, 1.517, 23.241], [2.826, 8.421, 19.496], [0.183, 1.52, 21.851], [2.711, 5.011, 21.652], [1.295, 6.765, 22.134], [5.948, 9.693, 13.279], [4.643, 5.046, 18.001], [0.181, 5.016, 21.848], [0.091, 1.582, 11.804], [6.641, 1.72, 15.206], [7.186, 6.369, 15.247], [4.078, 10.207, 16.033], [6.553, 1.757, 13.347], [9.201, 6.943, 19.57], [0.283, 7.949, 15.169], [5.258, 9.267, 14.898], [9.318, 1.308, 18.026], [1.473, 8.731, 12.55], [1.854, 4.661, 14.56], [1.896, 5.083, 17.812], [2.037, 0.52, 15.606], [5.814, 3.616, 12.251], [4.175, 4.033, 13.368], [1.055, 4.582, 16.166], [5.759, 3.095, 15.931], [1.748, 9.305, 14.26], [10.486, 3.114, 16.327], [0.029, 6.173, 16.377]]}, "structure_after_r2SCAN": {"cell_angstrom": [10.5, 10.5, 29.0], "elements": "O O O O O Si Si Si Si O Si Si O O O O O O O O Si Si O O Si Si O O O O Si O O Si Si O O Si O O Si Si Si Si O Si O O O O O O Si Si O O O Si O O O O O Si O O O O O Si O O Hf O Hf Hf Hf Hf O O O O O O O O O O O Hf O O O O O O O O O O O O O O Hf Hf Hf O O O O O Hf Hf Hf O O O O O Hf Hf Hf Hf Hf Hf O Hf O Hf Hf O O O O O Hf Hf O O Hf O O O O Ga Y O O O Y Ga O Ga O O Y Y O Ga O O O O", "tags": "01101001111001001110010101100011110000111111101110000111000000000011100122111121112121122122212112121221121221212121121212212222112211112122211211111111111111111111", "positions_angstrom": [[1.5, 6.109, 8.668], [8.229, 7.37, 11.928], [0.292, 9.554, 11.482], [9.453, 1.032, 5.341], [9.756, 5.188, 11.683], [4.208, 8.184, 6.346], [9.647, 2.476, 6.136], [9.65, 4.249, 10.349], [9.754, 6.823, 11.727], [3.969, 9.366, 10.706], [6.998, 4.263, 9.553], [3.072, 6.487, 8.535], [7.533, 4.379, 8.038], [2.679, 2.144, 14.427], [8.498, 3.562, 5.723], [2.8, 2.696, 7.66], [2.216, 1.488, 9.984], [2.118, 3.18, 12.087], [5.535, 7.386, 11.714], [9.347, 2.106, 7.699], [7.524, 4.675, 6.451], [2.715, 3.515, 13.589], [7.769, 8.031, 7.78], [0.441, 3.355, 10.092], [6.704, 9.218, 7.81], [-0.001, 6.533, 8.905], [6.844, 5.429, 12.972], [3.265, 4.152, 5.576], [8.193, 6.123, 6.067], [9.105, 8.671, 5.54], [1.28, 2.348, 11.023], [8.492, 1.376, 15.444], [9.237, 0.491, 9.828], [6.754, 0.263, 12.368], [9.963, 10.041, 5.853], [0.976, 9.902, 5.333], [5.645, 8.907, 6.625], [2.952, 1.328, 8.525], [5.987, 0.624, 10.973], [3.983, 10.184, 19.115], [6.873, 6.498, 11.711], [4.063, 7.774, 11.151], [9.747, 0.238, 11.343], [9.164, 2.294, 16.647], [9.616, 5.212, 9.058], [2.338, 2.895, 6.104], [8.358, 0.029, 12.206], [3.734, 6.727, 9.973], [6.977, 5.744, 10.282], [3.351, 7.867, 7.699], [0.69, 3.065, 5.972], [9.98, 10.101, 7.475], [4.397, 5.188, 6.214], [5.062, 10.272, 9.928], [5.973, 9.139, 9.235], [8.022, 3.208, 17.331], [5.934, 4.643, 6.011], [2.359, 10.478, 5.948], [3.961, 5.355, 7.782], [3.424, 9.337, 5.526], [2.252, 0.192, 7.58], [2.692, 1.472, 5.354], [4.458, 0.77, 8.789], [8.807, 7.499, 6.673], [10.143, 7.243, 7.536], [4.354, 6.725, 5.599], [10.33, 7.34, 10.292], [8.218, 3.48, 10.398], [5.669, 3.535, 10.017], [9.003, 0.622, 8.256], [7.481, 0.161, 7.827], [0.179, 7.299, 12.964], [4.005, 4.8, 23.011], [5.156, 3.049, 23.436], [8.061, 8.4, 19.328], [5.881, 3.227, 17.649], [0.312, 6.208, 18.253], [8.505, 9.641, 16.048], [10.405, 3.059, 23.44], [1.734, 0.848, 17.624], [4.041, 6.513, 19.571], [10.5, 9.962, 15.95], [2.713, 3.057, 23.387], [8.628, 8.026, 14.984], [5.476, 4.801, 21.622], [1.765, 3.071, 19.814], [1.595, 6.476, 19.781], [5.475, 8.302, 21.62], [10.402, 10.058, 23.435], [5.236, 9.915, 17.58], [7.96, 10.056, 23.385], [8.002, 8.306, 21.428], [5.476, 1.304, 21.617], [4.129, 8.133, 17.682], [2.711, 10.054, 23.382], [4.131, 2.708, 18.786], [1.305, 8.19, 17.841], [2.755, 1.309, 21.427], [2.938, 7.628, 12.262], [2.753, 8.308, 21.423], [9.274, 10.074, 19.667], [5.153, 10.053, 23.432], [5.15, 6.551, 23.435], [6.699, 8.493, 17.733], [5.461, 6.676, 18.108], [1.341, 10.059, 21.909], [2.741, 1.348, 19.3], [8.004, 4.805, 21.43], [10.401, 6.555, 23.436], [9.216, 8.651, 17.622], [7.959, 6.559, 23.386], [9.923, 4.463, 18.696], [6.594, 3.053, 21.91], [7.853, 1.147, 19.332], [1.344, 3.059, 21.912], [1.534, 9.994, 19.81], [6.738, 6.621, 19.74], [8.005, 1.308, 21.429], [6.745, 10.041, 19.816], [7.963, 3.056, 23.387], [3.074, 4.625, 19.204], [4.003, 8.302, 23.008], [9.254, 8.306, 23.013], [8.14, 4.928, 19.172], [6.59, 6.553, 21.911], [9.257, 4.805, 23.014], [2.709, 6.558, 23.378], [4.009, 1.302, 23.011], [7.114, 5.541, 17.366], [0.256, 9.995, 18.197], [6.592, 10.054, 21.91], [0.225, 8.308, 21.623], [6.318, 1.174, 17.932], [7.015, 3.137, 19.677], [6.565, 10.248, 15.673], [5.656, 7.424, 15.303], [9.257, 1.308, 23.014], [2.851, 8.228, 19.259], [0.227, 1.312, 21.624], [2.754, 4.803, 21.425], [1.339, 6.557, 21.907], [5.939, 9.623, 13.135], [4.653, 4.861, 17.785], [0.225, 4.807, 21.621], [0.113, 1.531, 11.829], [6.668, 1.532, 15.07], [7.297, 6.24, 15.113], [4.106, 10.079, 15.85], [6.589, 1.674, 13.228], [9.225, 6.737, 19.387], [0.403, 7.824, 15.117], [5.277, 9.101, 14.732], [9.329, 1.107, 17.802], [1.491, 8.655, 12.457], [1.846, 4.636, 14.407], [1.908, 4.921, 17.603], [2.069, 0.463, 15.42], [5.825, 3.524, 12.168], [4.2, 4.027, 13.269], [1.035, 4.42, 15.988], [5.732, 2.884, 15.746], [1.796, 9.22, 14.158], [10.532, 2.906, 16.119], [-0.046, 5.975, 16.206]]}, "run_times": ["melt and quench of 2 cells with the learned potential PET-MAD, 64 runs (164 atoms): 1,965 to 5,488 s each on 4 vCPUs (AMD EPYC, Intel Xeon).", "r²SCAN relaxation, 127 runs (164 atoms): 103 to 983 s each on 16 vCPUs (AMD EPYC, Intel Xeon).", "HSE06 single point, 4 runs (164 atoms): 441 to 606 s each on 16 vCPUs (AMD EPYC)."]}